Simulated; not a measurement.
{"formula": "(C6H10N2)Cl2", "space_group": "P-1", "property": "electric field gradients and quadrupole couplings", "method": {"name": "r²SCAN+rVV10", "program": "dft", "known_error": "In our tests on 74 crystals, 83 quadrupole couplings of various elements lay typically 10% from the measured ones, and within 25% four times in five, though small ones can be far off."}, "notes": ["The gradients are for atoms at rest. Vzz is the tensor's principal value of largest size. A coupling is the size of eQVzz/h, for the isotope's tabulated quadrupole moment Q (Stone, IAEA, INDC(NDS)-0833, 2021). A site's number counts its element's sites in the structure's order.", "Our tests had no ²H, and no ¹⁴N in a molecule. Where water or a CH₃, NH₃ or NH₄ group turns, a measured coupling is an average, and can be far smaller.", "The remaining notes are on the crystal's structure and ground state.", "In a crystal of molecules, the gap in r²SCAN+rVV10 was typically 35 to 45% narrower than by G₀W₀ in our tests."], "values": {"sites": {"C1": {"Vzz_1e21_V_per_m2": -3.15, "asymmetry": 0.47}, "C2": {"Vzz_1e21_V_per_m2": 2.88, "asymmetry": 0.2}, "C3": {"Vzz_1e21_V_per_m2": 2.86, "asymmetry": 0.16}, "H1": {"Vzz_1e21_V_per_m2": 2.39, "asymmetry": 0.06, "isotope": "2H", "quadrupole_coupling_size_MHz": 0.165, "highest_NQR_line_MHz": 0.126}, "H2": {"Vzz_1e21_V_per_m2": 2.72, "asymmetry": 0.07, "isotope": "2H", "quadrupole_coupling_size_MHz": 0.188, "highest_NQR_line_MHz": 0.144}, "H3": {"Vzz_1e21_V_per_m2": 2.77, "asymmetry": 0.07, "isotope": "2H", "quadrupole_coupling_size_MHz": 0.192, "highest_NQR_line_MHz": 0.147}, "H4": {"Vzz_1e21_V_per_m2": 2.63, "asymmetry": 0.05, "isotope": "2H", "quadrupole_coupling_size_MHz": 0.182, "highest_NQR_line_MHz": 0.138}, "H5": {"Vzz_1e21_V_per_m2": 2.53, "asymmetry": 0.03, "isotope": "2H", "quadrupole_coupling_size_MHz": 0.175, "highest_NQR_line_MHz": 0.133}, "N": {"Vzz_1e21_V_per_m2": 2.47, "asymmetry": 0.05, "isotope": "14N", "quadrupole_coupling_size_MHz": 1.22, "highest_NQR_line_MHz": 0.932}, "Cl": {"Vzz_1e21_V_per_m2": -2.76, "asymmetry": 0.79, "Vzz_axis": "at 86° to the line to its nearest atom, an H", "isotope": "35Cl", "quadrupole_coupling_size_MHz": 5.45, "highest_NQR_line_MHz": 3.0}}}, "structure": {"cell": {"a": 4.241, "b": 5.781, "c": 8.569, "alpha": 71.05, "beta": 75.87, "gamma": 78.87}, "sites": [["C", "2i", 0.0676, 0.4336, 0.1579], ["C", "2i", 0.0697, 0.7283, 0.8873], ["C", "2i", 0.1392, 0.6608, 0.0475], ["H", "2i", 0.0696, 0.6687, 0.5804], ["H", "2i", 0.1238, 0.905, 0.7985], ["H", "2i", 0.2503, 0.7825, 0.0857], ["H", "2i", 0.2606, 0.487, 0.3425], ["H", "2i", 0.2851, 0.1868, 0.3485], ["N", "2i", 0.1422, 0.3583, 0.3255], ["Cl", "2i", 0.4401, 0.8011, 0.3707]], "relaxed_in": "r²SCAN+rVV10", "starting_structure": "a measured one from the Crystallography Open Database"}, "ground_state": {"method": "r²SCAN+rVV10", "program": "dft", "energy_above_hull_meV_per_atom": 147, "magnetic_order": "none"}, "notes_on_the_results": {"notes": ["By Löwdin's projections, Cl's p orbital along the axis of Vzz holds 1.94 electrons, and the two across it 1.87 each on average. These counts move charge from anions to cations, so they compare only between sites with like neighbours, and to about 0.03 electron. In our tests an imbalance of under 0.2 electron followed the gradient poorly."]}, "run_times": {"this_property": ["r²SCAN+rVV10 single point with electric field gradients (20 atoms, 216 k-points): 7 s on 16 vCPUs (AMD EPYC).", "r²SCAN+rVV10 single point (20 atoms, 216 k-points): 6 s on 16 vCPUs (AMD EPYC).", "Together these used 3.5 vCPU-minutes."]}}